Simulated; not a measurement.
{"formula": "TlMnCrI6", "space_group": "P312", "property": "magnetocrystalline anisotropy and orbital moments", "method": {"name": "r²SCAN with spin–orbit coupling, in the projected form, by second variation", "program": "dft", "known_error": "On insulators with first-row d³ or high-spin d⁵ ions in our tests, it missed the measured anisotropy by up to 0.35 meV per magnetic atom. On eight of those in the DFT code, second variation missed by up to 0.13 meV, which was half of that crystal's measured value, and gave the wrong sign for one with a tiny anisotropy. r²SCAN has no unique form for spins that can tilt. On 60 random magnets with small cells, in the DFT code but with older PAW data and coarser k-meshes, the spin–orbit part in its multicollinear form, which we trust less, differed from the projected form's by a median of 21%, and had the other sign for 6. In the projected form, second variation came within 10% of self-consistent runs for 56 of the 58 of those that had both."}, "notes": ["These values belong to the calculated collinear order, which may well not be the real one, and another order would have others.", "With so heavy an element, second variation can be a third off a self-consistent result.", "None of the insulators with first-row d³ or high-spin d⁵ ions that we set against measurement had a measured anisotropy over 0.3 meV per magnetic atom. Where the calculated one was larger, PBE and r²SCAN have differed by as much as a factor of two or three.", "The anisotropy is for 0 K, and includes the dipolar energy. We haven't tested the orbital moments against measurements.", "The remaining notes are on the crystal's structure and ground state.", "In our tests on five chlorides and bromides, the gap in r²SCAN with a U was up to 1.5 eV too narrow.", "With spin–orbit coupling a gap in r²SCAN+U+rVV10 is usually too narrow, so it needn't be nearer the real one than the gap without.", "r²SCAN+U+rVV10 can choose the wrong magnetic order, or give one to a crystal that really has none."], "caution": "The crystal's structure or ground state is in some doubt; see the notes after the results.", "structure": {"cell": {"a": 7.309, "c": 7.376}, "sites": [["Tl", "1a", 0, 0, 0], ["Mn", "1d", "1/3", "2/3", 0.5], ["Cr", "1f", "2/3", "1/3", 0.5], ["I", "6l", 0.375, 0.0137, 0.2811]], "relaxed_in": "r²SCAN+U+rVV10 (U = 1.7 eV on Mn and 1 eV on Cr)", "starting_structure": "a calculated one from the Alexandria database"}, "values": {"anisotropy_constant_MJ_per_m3": -0.54, "anisotropy_energy_meV_per_magnetic_atom": -0.58, "easy_plane_at_right_angles_to": "c", "direction_is_clear_of_the_known_error": true, "field_that_turns_it_out_of_the_plane_T": 5.0, "spin_magnetisation_T": 0.27, "orbital_moments_μB": {"spins along c": {"Mn": 0.031, "Cr": 0.055, "I": 0.012}, "spins along [1 −1 0]": {"Mn": 0.027, "Cr": 0.055, "I": 0.012}}}, "ground_state": {"method": "r²SCAN+U+rVV10", "program": "dft", "energy_above_hull_meV_per_atom": 55, "magnetic_order": "ferromagnetic", "kind_of_order_is_decided_in_this_method": false}, "notes_on_the_results": {"notes": ["Spin–orbit coupling is added to the collinear state by second variation. In r²SCAN the spin moments within atomic spheres are Mn 4.54, Cr 3.11 μB. This calculation leaves out the U, so its moments and gap differ from the ground state's. The magnetic atoms are taken to be those of Mn and Cr. Without spin–orbit coupling, and on a rough k-mesh, the gap is about 0.9 eV.", "The spins lie in the plane at right angles to c. Along c they cost 0.58 meV per magnetic atom more, so K = −0.54 MJ/m³, to within about 0.02 from the k-points and their smearing.", "In meV per magnetic atom, the energy along [1 −1 0] less that along c is made of −0.56 from spin–orbit coupling in second variation and −0.02 from the dipolar fields between the atoms (without a sample's shape). Half the change in each element's spin–orbit energy is Tl −0.05, Mn +0.04, Cr +0.00, I −0.55. That splits what two elements cause together equally between them, and would add up to the first part if second order were exact.", "Orbital moments are means over a site's atoms, projected on orthogonalised (Löwdin) atomic orbitals, in second variation, and positive where parallel to the atom's spin.", "As a magnet it has no easy axis, and so no magnetic hardness.", "The dipolar part is summed over the spin density of the run without spin–orbit coupling. It leaves out each atom's field on itself, taking an atom to be all the points that lie nearest to it.", "In its projected form, r²SCAN sees the spin density only along the direction that is being tested, so a tilt of the spins away from that direction has no exchange field.", "The finest k-mesh has 512 points, with a smearing of 0.05 eV. The directions are compared by their free energies at that smearing. The PAW data and the cutoff, of 528 eV, are the defaults of the DFT code.", "The remaining notes are on the crystal's structure and ground state.", "The magnetic order is undecided, since the lowest states are too close to rank with confidence.", "The gap depends on the order: in r²SCAN+U+rVV10 and on the same k-points, another state, with opposed spins and no net moment, has a gap that is 0.26 eV wider."]}, "run_times": {"this_property": ["r²SCAN single point (9 atoms, 4×4×4 k-mesh, spin-polarised): 28 s on 4 vCPUs (Intel Xeon).", "NumPy and SciPy, dipolar sum over the spin density: 10 s on 4 vCPUs (Intel Xeon).", "r²SCAN single point with force-theorem magnetic anisotropy, continued from the converged state (9 atoms, 4×4×4 k-mesh, 8×8×8 k-mesh for the non-self-consistent bands, spin-polarised): 3.1 min on 4 vCPUs (Intel Xeon).", "Together these used 15 vCPU-minutes."]}}